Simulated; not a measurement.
{"formula": "PdC10N2H8Br2Cl2", "space_group": "P-1", "property": "refractive index and optical absorption", "method": {"name": "r²SCAN+rVV10 by independent particles, moved to HSE06's gap, without excitons, local fields, phonons or spin–orbit coupling", "program": "dft", "known_error": "In our tests on three crystals of molecules or rare-gas atoms the refractive index was 6 to 9% too high, partly because their relaxed cells are denser than the measured ones."}, "notes": ["If this gap lies between the filled and the empty d levels of Pd, excitations within that shell can absorb light far below it.", "The onsets rest on HSE06's gap, which is too narrow in such crystals, and leave out excitons, which lower a real edge and so take back much of that error, or reverse it. In our two tests, that gap lay 0.3 and 0.4 eV above the measured edge of absorption.", "Coordinates of k are in the reciprocal axes of the conventional cell.", "The remaining notes are on the crystal's structure and ground state.", "In a crystal of molecules, the gap in r²SCAN+rVV10 was typically 35 to 45% narrower than by G₀W₀ in our tests."], "values": {"refractive_index_at_long_wavelengths": 1.83, "electronic_permittivity": 3.36, "refractive_index_at_589_nm": 1.88, "refractive_index_at_589_nm_by_polarisation": {"at 46° from a": 1.67, "at 23° from b": 1.88, "at 42° from c": 2.07}, "birefringence_at_long_wavelengths": 0.369, "birefringence_at_589_nm": 0.404, "abbe_number": 24, "onset_of_direct_absorption_at_1_per_μm_eV": 4.42, "onset_above_band_gap_eV": 0.29, "onset_of_direct_absorption_at_10_per_μm_eV": 4.73, "direct_absorption_at_589_nm_per_μm": 0, "efficiency_of_an_ideal_solar_cell_0.5_μm_thick_by_direct_absorption_percent": 0.0}, "structure": {"cell": {"a": 5.351, "b": 7, "c": 9.444, "alpha": 74.94, "beta": 86.04, "gamma": 84.49}, "sites": [["N", "2i", 0.264, 0.9043, 0.8654], ["H", "2i", 0.0772, 0.6556, 0.872], ["H", "2i", 0.2085, 0.9549, 0.3303], ["H", "2i", 0.3665, 0.5435, 0.6892], ["H", "2i", 0.4784, 0.1414, 0.8481], ["Pd", "1a", 0, 0, 0], ["C", "2i", 0.2356, 0.7388, 0.8232], ["C", "2i", 0.3636, 0.0455, 0.2889], ["C", "2i", 0.3993, 0.6759, 0.7216], ["C", "2i", 0.4004, 0.2115, 0.3365], ["C", "2i", 0.4622, 0.0087, 0.8119], ["Br", "2i", 0.1852, 0.2803, 0.4852], ["Cl", "2i", 0.0497, 0.6956, 0.1693]], "relaxed_in": "r²SCAN+rVV10", "starting_structure": "a measured one from the Crystallography Open Database"}, "ground_state": {"method": "r²SCAN+rVV10", "program": "dft", "energy_above_hull_meV_per_atom": 292, "magnetic_order": "none"}, "notes_on_the_results": {"notes": ["Every transition is moved up by 1.39 eV, which makes the least direct gap 4.18 eV, as in HSE06. The band gap in HSE06 is 4.13 eV, and without phonons nothing is absorbed between the two.", "The transition across r²SCAN+rVV10's least direct gap, at the zone-boundary point k = (0, 0.5, 0), is forbidden or nearly so: its Kane energy 2|p|²/m is under 0.01 eV. The first transition at that point whose mean Kane energy is 1 eV or more lies 1.11 eV higher.", "Some polarisation reaches 1 per μm at 4.22 eV, and each has done so by 4.43 eV. But they don't all reach it at once until 4.70 eV.", "Up to 11 eV, the mean ε₂, smoothed by 0.1 eV, has peaks of 3.1 at 5.4 eV, 5.6 at 6.4 eV, 1.4 at 8.2 eV and 2.5 at 10.1 eV."]}, "run_times": {"this_property": ["HSE06 single point with band energies (25 atoms, 32 k-points, bands at 7 k-points): 25 s on 16 vCPUs (AMD EPYC).", "r²SCAN+rVV10 single point with independent-particle optics (25 atoms, 60 k-points, 30-point k-mesh for the optics, 131 bands, k·p interpolation between the k-points): 49 s on 16 vCPUs (Intel Xeon).", "r²SCAN+rVV10 single point with independent-particle optics (25 atoms, 60 k-points, 1 k-point for the optics, 44 empty bands): 19 s on 16 vCPUs (AMD EPYC).", "Together these used 25 vCPU-minutes."]}}